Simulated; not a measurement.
{"film": "amorphous In–Ga oxide (In:Ga = 2:1)", "defect": "one H in an oxygen vacancy", "method": "Plane-wave PAW DFT in VASP 6.6.1, with the potentials In_d, Ga_d_GW, Zn, O and H, at 450 eV, in a periodic amorphous cell of about 72 metal atoms, made self-consistent at the one k-point (¼, ¼, ¼). Each run begins with a rough one in PBEsol, which in a charged cell gives a BRMIX warning, as it starts from neutral atoms. Every run is a single point at a structure that r²SCAN relaxed in our DFT code, in a cell that a learned potential had quenched. A defect's structure is a minimum from a search about one site. It needn't be the lowest there, nor its charge the stable one. The cell has one defect for about 100 O, and a uniform background cancels any charge. Its O are matched to the perfect film's by the least movement, which also names any vacant site, and a distance from the defect is from the nearest of that site and its H. r²SCAN and LAK are meta-GGAs, and HSE06 is a screened hybrid. A hyperfine coupling, as ESR or ENDOR sees it, is between the cell's one unpaired electron and a nucleus, with the atoms at rest, scalar relativity and no spin–orbit coupling. It has an isotropic (Fermi contact) part and a dipolar one, and its principal values include both. The core's polarisation is included for O, and left out for the metals. The nuclear g-factors are 5.586 for ¹H, −0.758 for ¹⁷O, 1.231 for ¹¹⁵In, 1.344 for ⁶⁹Ga and 0.350 for ⁶⁷Zn, from PySCF's table. An atom's spin is that within its own sphere, so the atoms' spins add up to less than one, and H's small sphere holds only about 37% of a neutral H atom's. The spread is the share of the atoms over which the spin lies, by the participation ratio of their spins' sizes. The pattern's standard deviation is that in field of all the ESR lines together, resolved splittings included, from the couplings of all the cell's In, Ga and H, taken as those isotopes, over all directions, at a g of 2 and in a much greater field. It isn't one line's width, and where one nucleus gives most of it, ESR may see separate lines. In, Ga and Zn count as bonded to O within 2.65, 2.35 and 2.5 Å, and to H within 2.45, 2.2 and 2.25, and H to O within 1.3.", "film's_making": "The film is modelled by 8 cubic, periodic and stoichiometric cells of 180 atoms, with no surface and no hydrogen of their own. A learned potential cooled each from a melt, at 10 K/ps from 1,900 to 700 K, at no pressure. r²SCAN relaxed the cells to zero pressure, though a cube keeps a shear stress of about 1 GPa, and aged them: it put a vacancy (neutral, and +2) or a proton at each O, or a hydride beside each metal atom, relaxed, undid that and relaxed again, and kept any form that was over 0.04 eV lower with no O–O or metal–metal bond. A wider search can still find lower ones. A sputtered or ALD film isn't made so, and its structure may differ.", "known_errors": "Such a form is almost never the stable one, and many sites have none. Of about 2,100, 99% lay over the mean of the two neighbouring charges in HSE06, and a neutral H atom by 1.7 to 3.2 eV. In eight small radicals in r²SCAN, each element's largest principal values were on average within 3% of those of PySCF with all electrons. In another, whose spin lies in a p orbital of O, r²SCAN's isotropic part there was 50% too large, and HSE06's 4%. At a Zn with spin in its d shell, the core's term that is left out can exceed the isotropic coupling. In six defects' cells in r²SCAN, four k-points moved the largest isotropic coupling by at most 3%, though in three the gap closed, so a larger cell, which wasn't tried, might not hold the electron so. LAK's and HSE06's values are at r²SCAN's structure, and would differ at their own. No second code has repeated a film.", "lab_check": "Against the largest principal values at ten nuclei, of interstitial Zn in ZnSe, H in CaF₂, muonium in MgO and the radicals ZnH, GaO and InO, HSE06's median miss was 5%, with eight within 30%, which passes our bars of 15% and three quarters. r²SCAN's was 5%, and LAK's 6%. But the only Ga and In among them, in GaO and InO, were 46 and 68% too small in HSE06, 30 and 44% in r²SCAN, and 10 and 12% in LAK. We found no measured coupling of a vacancy, or in a film.", "series": "Hyperfine couplings: single H atoms in oxygen vacancies in amorphous In–Ga oxide (In:Ga = 2:1)", "cell": {"name": "cell 4, site 80", "atoms_with_no_defect": "In48 Ga24 O108", "side_Å": 13.19, "film's_density_g/cm³": 6.44}, "charge": "0", "hydrogen_is": "H on metal", "metals_about_the_vacant_site_in_the_perfect_film": "In2Ga", "atoms_within_4_Å_of_the_defect_or_described_below,_by_their_numbers_in_this_cell,_xyz_in_Å": "the vacant site: -0.02 -0.02 -0.10; H 179: 0.00 0.00 0.00; In 17: 1.69 -0.81 0.12; In 33: -1.58 0.33 1.06; Ga 65: 0.20 -0.75 -2.67; O 83: 0.68 -2.69 0.39; O 101: -1.84 2.15 -0.01; O 143: -2.68 -1.11 0.01; O 107: 2.21 0.64 1.73; O 81: 1.52 -1.78 -1.94; O 121: -0.61 1.04 2.82; O 129: 0.33 1.05 -3.08; O 112: 3.05 0.33 -1.02; O 78: -1.20 -1.85 2.38; In 14: -1.69 -2.88 0.51; O 160: 1.56 2.96 0.51; In 18: 0.97 2.40 2.39; In 23: -2.81 -1.41 -2.06; O 165: -2.56 0.58 -2.89; In 7: 3.36 1.94 0.23; In 16: 2.85 -1.42 -3.56; In 1: 1.89 1.81 -4.37", "about_this_form": ["In r²SCAN this form's highest filled level lies over the conduction edge or within 0.3 eV of it, so in a larger cell the band may take its electrons."], "electrons": "one more than O²⁻, OH⁻, H⁻ and H₂ need", "spin's_spread": {"r²SCAN": 0.032, "LAK": 0.032, "HSE06": 0.03}, "atom_with_the_most_spin_in_its_sphere": {"r²SCAN": "Ga 65", "LAK": "Ga 65", "HSE06": "Ga 65"}, "nuclei,_which_are_any_H_and_the_atoms_with_the_most_spin_or_contact_density": [{"nucleus": "¹H of atom 179", "neighbours_(and_how_many_O_each_metal_has)": "In at 1.88 Å (5 O), In at 1.93 Å (5 O); nearest O at 2.80 and 2.83 Å", "spin_in_s,_p_and_d": {"r²SCAN": "0.006 0.000 0.000", "LAK": "0.006 0.000 0.000", "HSE06": "0.005 0.000 0.000"}, "isotropic_coupling_MHz": {"r²SCAN": 25.0, "LAK": 23.8, "HSE06": 19.5}, "principal_values_MHz": {"r²SCAN": [22.6, 22.9, 29.6], "LAK": [21.3, 21.7, 28.3], "HSE06": [16.9, 17.2, 24.4]}}, {"nucleus": "⁶⁹Ga of atom 65", "neighbours": "O at 1.82, 1.86 and 1.96 Å; nearest metal In at 2.84 Å", "from_the_defect_Å": 2.68, "in_the_perfect_film": "O at 1.82, 1.85, 1.91 and 1.92 Å; nearest metal In at 3.16 Å", "moved_from_there_Å": 2.83, "spin_in_s,_p_and_d": {"r²SCAN": "0.114 0.124 0.008", "LAK": "0.120 0.125 0.007", "HSE06": "0.117 0.125 0.011"}, "isotropic_coupling_MHz": {"r²SCAN": 2197, "LAK": 2349, "HSE06": 2235}, "principal_values_MHz": {"r²SCAN": [2120, 2122, 2350], "LAK": [2267, 2267, 2512], "HSE06": [2156, 2157, 2393]}}, {"nucleus": "¹⁷O of atom 165", "neighbours_(and_how_many_O_each_metal_has)": "In at 2.17 Å (5 O), In at 2.18 Å (6 O), In at 2.22 Å (5 O), In at 2.29 Å (6 O)", "from_the_defect_Å": 3.82, "in_the_perfect_film": "In at 2.15 Å (5 O), In at 2.19 Å (6 O), In at 2.25 Å (6 O), In at 2.36 Å (6 O)", "moved_from_there_Å": 0.17, "spin_in_s,_p_and_d": {"r²SCAN": "0.007 0.063 0.000", "LAK": "0.007 0.066 0.000", "HSE06": "0.007 0.060 0.000"}, "isotropic_coupling_MHz": {"r²SCAN": -56.9, "LAK": -59.4, "HSE06": -58.9}, "principal_values_MHz": {"r²SCAN": [-44.3, -44.8, -81.6], "LAK": [-47.1, -47.7, -83.4], "HSE06": [-46.2, -46.9, -83.6]}}, {"nucleus": "¹⁷O of atom 129", "neighbours_(and_how_many_O_each_metal_has)": "Ga at 1.86 Å (3 O), In at 2.10 Å (5 O), In at 2.16 Å (5 O)", "from_the_defect_Å": 3.18, "in_the_perfect_film": "Ga at 1.82 Å (4 O), In at 2.12 Å (6 O), In at 2.22 Å (5 O)", "moved_from_there_Å": 0.54, "spin_in_s,_p_and_d": {"r²SCAN": "0.004 0.064 0.000", "LAK": "0.005 0.067 0.000", "HSE06": "0.005 0.063 0.000"}, "isotropic_coupling_MHz": {"r²SCAN": -39.1, "LAK": -41.7, "HSE06": -39.0}, "principal_values_MHz": {"r²SCAN": [-25.4, -26.1, -65.8], "LAK": [-28.7, -29.1, -67.3], "HSE06": [-25.1, -26.1, -65.6]}}, {"nucleus": "¹¹⁵In of atom 23", "neighbours": "O at 2.06, 2.09, 2.17, 2.17 and 2.46 Å; nearest metal Ga at 3.11 Å", "from_the_defect_Å": 3.68, "in_the_perfect_film": "O at 2.05, 2.06, 2.15, 2.18 and 2.34 Å; nearest metal Ga at 3.07 Å", "moved_from_there_Å": 0.2, "spin_in_s,_p_and_d": {"r²SCAN": "0.007 0.015 0.009", "LAK": "0.005 0.014 0.009", "HSE06": "0.010 0.016 0.009"}, "isotropic_coupling_MHz": {"r²SCAN": 216, "LAK": 151, "HSE06": 257}, "principal_values_MHz": {"r²SCAN": [191, 197, 260], "LAK": [125, 131, 196], "HSE06": [230, 235, 306]}}, {"nucleus": "¹¹⁵In of atom 1", "neighbours": "O at 2.09, 2.10, 2.12, 2.16 and 2.24 Å; nearest metal In at 3.16 Å", "from_the_defect_Å": 5.02, "in_the_perfect_film": "O at 2.09, 2.10, 2.12, 2.18 and 2.22 Å; nearest metal In at 3.07 Å", "moved_from_there_Å": 0.06, "spin_in_s,_p_and_d": {"r²SCAN": "0.004 0.002 0.001", "LAK": "0.004 0.002 0.001", "HSE06": "0.004 0.002 0.001"}, "isotropic_coupling_MHz": {"r²SCAN": 128, "LAK": 109, "HSE06": 112}, "principal_values_MHz": {"r²SCAN": [124, 125, 135], "LAK": [105, 106, 116], "HSE06": [108, 109, 119]}}, {"nucleus": "¹¹⁵In of atom 16", "neighbours": "O at 2.06, 2.09, 2.13, 2.15 and 2.18 Å; nearest metal Ga at 2.88 Å", "from_the_defect_Å": 4.7, "in_the_perfect_film": "O at 2.09, 2.10, 2.14, 2.16 and 2.33 Å; nearest metal Ga at 3.22 Å", "moved_from_there_Å": 0.34, "spin_in_s,_p_and_d": {"r²SCAN": "0.004 0.000 0.001", "LAK": "0.004 0.000 0.001", "HSE06": "0.005 0.000 0.001"}, "isotropic_coupling_MHz": {"r²SCAN": 138, "LAK": 112, "HSE06": 126}, "principal_values_MHz": {"r²SCAN": [137, 138, 140], "LAK": [111, 112, 114], "HSE06": [125, 125, 128]}}], "ESR_pattern's_standard_deviation_mT": {"whole": {"r²SCAN": 93.2, "LAK": 97.0, "HSE06": 95.1}, "without_the_nucleus_that_adds_most": {"r²SCAN": 31.0, "LAK": 24.1, "HSE06": 32.5}}, "run_times": ["r²SCAN single point with spin, and hyperfine couplings, in VASP (180 atoms): 1,840 s on 16 vCPUs (Intel Xeon).", "LAK single point with spin, and hyperfine couplings, in VASP (180 atoms): 2,049 s on 16 vCPUs (Intel Xeon).", "HSE06 single point with spin, and hyperfine couplings, in VASP (180 atoms): 3,429 s on 32 vCPUs (Intel Xeon)."]}